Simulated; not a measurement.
{"material": "YIn₀.₂₅Lu₀.₇₅O₃/SrTiO₃ on KTaO₃(001)", "family": "junctions of perovskite oxides", "design": {"substrate": "KTaO3", "face": "001", "first": "YIn0.25Lu0.75O3", "second": "SrTiO3"}, "junction": "YIn₀.₂₅Lu₀.₇₅O₃/SrTiO₃ on KTaO₃(001)", "structure": "perovskite", "substrate": "KTaO₃", "face": "(001)", "method": {"program": "dft", "version": "0.2.0 for most permittivities and relaxations of superlattices", "settings": "PAW at 520 eV. Each layer is relaxed in r²SCAN as a strained bulk crystal. Its band edges are those of a dielectric-dependent hybrid, which is PBE0 with its share of exact exchange set once to the inverse of the layer's electronic permittivity in r²SCAN. r²SCAN adds the shifts from a finer k-mesh and from spin–orbit coupling. The potentials at the atoms of an r²SCAN superlattice line up the two layers, whose middles are held while the interfaces relax, and the barriers are the mean of its two interfaces'."}, "check_against_measurements": {"summary": "The barrier for holes was compared with five measured junctions (Schafranek et al., 2011; Treske et al., 2015; Baniecki et al., 2017; Kim et al., 2019; Hoffmann et al., 2026), which are too few for a verdict. Two of the five are photoemission values that their authors think 0.3 and 0.4 eV too small, and two more junctions were left out since laboratories disagree. Its mean error was 0.58 eV in a value, more than the measured values' mean size of 0.34 eV, and 0.43 eV in a change between two junctions, which beats predicting no change (0.73 eV) only through one of the five. Two barriers calculated as 1.1 eV were measured as 0.16 and 0.30 eV, and one calculated as −0.54 eV as 0.15 eV. HSE06, which hadn't been chosen beforehand, did better on the same five, with 0.37 eV in a value and 0.16 eV in a change. The barrier for electrons did worse than predicting no change, with a mean error of 1.2 eV on six junctions, whose values were derived from valence offsets and gaps, or from tunnelling fits that their authors call underestimates (Kim et al., 2017 and 2019; Cho et al., 2021). Alloys and the gaps are unchecked.", "properties": {"barrier for holes": {"bar": "missed, with too few cases, an error in a change of 0.43 eV, against a bar of 0.35 and 0.73 for predicting no change, and an error in a value of 0.58 eV, against a bar of 0.17", "least_change_taken_as_resolved": "0.75 eV"}}, "failed": {"barrier for electrons": "an error in a change of 0.83 eV, against a bar of 0.13 and 0.27 for predicting no change"}}, "warnings": "An alloy is one small ordered cell, the interfaces are undoped, and the atoms don't vibrate. Whether a layer could be grown, or would relax its strain, separate or take another structure, is untested. Each bulk layer keeps a centre of inversion, so a ferroelectric is calculated unpolarised. The superlattice's free planes can polarise. In five junctions with a titanate, barring their moves in the plane changed the r²SCAN line-up by up to 0.05 eV. Relaxed in the DFT code's r²SCAN, eleven alloys' lattice constants lay from 0.1% below to 0.8% above the interpolated ones, so an alloy's strains can be out by that much. Two B cations in equal amounts are in rock-salt order, whose gap may be far from a random alloy's. The layers share an AO plane at one interface and a BO₂ plane at the other, and the barriers are the mean of the two. Those planes leave no charge even where the cations' valences differ, so any electron gas is left out.", "definitions": "The barrier for electrons is the second layer's conduction edge less the first's, and that for holes is the first's valence edge less the second's. Of the four methods, the last is the result, and the only one that the check against measurements speaks of. The substrate only sets the lattice in the plane. Strain is positive under tension, against a lattice that in an alloy is interpolated linearly between calculated ones.", "barriers_from_the_first_layer_into_the_second_eV": {"r²SCAN": {"electrons": -2.417, "holes": 0.441}, "HSE06": {"electrons": -2.229, "holes": 0.061}, "dielectric-dependent hybrid": {"electrons": -2.44, "holes": -0.309}, "that hybrid with spin–orbit coupling": {"electrons": -2.443, "holes": -0.112}}, "calculated_alignment": "straddling (type I)", "layers": [{"material": "YIn₀.₂₅Lu₀.₇₅O₃", "is_an_ordered_model_of_an_alloy": true, "strains_along_the_cell_vectors_in_the_plane_percent": [-1.59, -1.59], "principal_strains_in_the_plane_percent": [-1.59, -1.59], "strain_along_the_growth_percent": 2.76, "mean_bonds_A": {"In–O": 2.176, "Lu–O": 2.198}, "warning": "The spin–orbit shift of a valence edge with Lu 4f in it is r²SCAN's, and is too large. In LaLuO₃ the DFT code gives 0.21 eV in r²SCAN, and 0.04 eV in the hybrid itself.", "mean_B_O_B_angles_degrees": {"in the plane": 136.2, "across the plane": 132.4}, "electronic_permittivity_r2scan": 4.14, "share_of_exact_exchange": 0.242, "orbitals_of_the_edges_r2scan": {"valence": {"O 2p": 0.662, "Lu 5p": 0.008, "Lu 4f": 0.309, "Y 4d": 0.018}, "conduction": {"O 2s": 0.237, "O 2p": 0.076, "In 5s": 0.166, "Lu 5s": 0.008, "Lu 6s": 0.119, "Lu 5d": 0.042, "Y 4s": 0.011, "Y 5s": 0.269, "Y 4d": 0.072}}, "gap_eV": {"r²SCAN": 4.203, "HSE06": 5.477, "dielectric-dependent hybrid": 6.124, "that hybrid with spin–orbit coupling": 5.925}, "structure_before_relaxing_A": {"symbols": ["O", "O", "O", "O", "O", "O", "O", "O", "O", "O", "O", "O", "In", "Lu", "Lu", "Lu", "Y", "Y", "Y", "Y"], "cell": [[5.643, 0.0, 0.0], [0.0, 5.643, 0.0], [0.0, 0.0, 8.187209]], "positions": [[1.269675, 1.551825, -0.204683], [4.091175, 1.269675, 0.204683], [1.551825, 4.373325, -0.204683], [4.373325, 4.091175, 0.204683], [0.282147, 0.0, 2.046802], [2.539353, 2.8215, 2.046802], [1.269675, 1.551825, 4.298287], [4.091175, 1.269675, 3.888922], [1.551825, 4.373325, 4.298287], [4.373325, 4.091175, 3.888922], [-0.282147, 0.0, 6.140407], [3.103647, 2.8215, 6.140407], [0.0, 0.0, 0.0], [2.8215, 2.8215, 0.0], [0.0, 0.0, 4.093605], [2.8215, 2.8215, 4.093605], [2.8215, 0.0, 2.046802], [0.0, 2.8215, 2.046802], [2.8215, 0.0, 6.140407], [0.0, 2.8215, 6.140407]]}, "structure_after_relaxing_A": {"symbols": ["O", "O", "O", "O", "O", "O", "O", "O", "O", "O", "O", "O", "In", "Lu", "Lu", "Lu", "Y", "Y", "Y", "Y"], "cell": [[5.643, 0.0, 0.0], [0.0, 5.643, 0.0], [0.08541, -0.050159, 8.333125]], "positions": [[1.138543, 1.68494, 7.746494], [3.941764, 1.085478, 0.647663], [1.786645, 4.507363, 7.685461], [4.589866, 3.907901, 0.586631], [0.861156, 0.396721, 2.091259], [2.035423, 3.213331, 2.081935], [1.150387, 1.690195, 4.898108], [3.954678, 1.070575, 3.48304], [1.773732, 4.522266, 4.850085], [4.578022, 3.902646, 3.435016], [4.867254, -0.44688, 6.241866], [3.692987, 2.37951, 6.25119], [-0.0, -0.0, 0.0], [2.8215, 2.8215, 0.0], [0.042705, -0.025079, 4.166562], [2.864205, 2.796421, 4.166562], [2.984652, -0.317113, 2.076118], [-0.09413, 2.494333, 2.020424], [2.743757, 0.266954, 6.257007], [0.179539, 3.098508, 6.3127]]}}, {"material": "SrTiO₃", "is_an_ordered_model_of_an_alloy": false, "strains_along_the_cell_vectors_in_the_plane_percent": [2.15, 2.15], "principal_strains_in_the_plane_percent": [2.15, 2.15], "strain_along_the_growth_percent": -1.34, "mean_bonds_A": {"Ti–O": 1.976}, "mean_B_O_B_angles_degrees": {"in the plane": 174.3, "across the plane": 171.3}, "electronic_permittivity_r2scan": 5.69, "share_of_exact_exchange": 0.176, "orbitals_of_the_edges_r2scan": {"valence": {"O 2p": 0.998}, "conduction": {"O 2p": 0.008, "Ti 3d": 0.992}}, "gap_eV": {"r²SCAN": 2.226, "HSE06": 3.309, "dielectric-dependent hybrid": 3.376, "that hybrid with spin–orbit coupling": 3.371}, "structure_before_relaxing_A": {"symbols": ["O", "O", "O", "O", "O", "O", "O", "O", "O", "O", "O", "O", "Ti", "Ti", "Ti", "Ti", "Sr", "Sr", "Sr", "Sr"], "cell": [[5.643, 0.0, 0.0], [0.0, 5.643, 0.0], [0.0, 0.0, 7.712735]], "positions": [[1.269675, 1.551825, -0.192821], [4.091175, 1.269675, 0.192821], [1.551825, 4.373325, -0.192821], [4.373325, 4.091175, 0.192821], [0.282146, 0.0, 1.928184], [2.539354, 2.8215, 1.928184], [1.269675, 1.551825, 4.049189], [4.091175, 1.269675, 3.663546], [1.551825, 4.373325, 4.049189], [4.373325, 4.091175, 3.663546], [-0.282146, 0.0, 5.784551], [3.103646, 2.8215, 5.784551], [0.0, 0.0, 0.0], [2.8215, 2.8215, 0.0], [0.0, 0.0, 3.856367], [2.8215, 2.8215, 3.856367], [2.8215, 0.0, 1.928184], [0.0, 2.8215, 1.928184], [2.8215, 0.0, 5.784551], [0.0, 2.8215, 5.784551]]}, "structure_after_relaxing_A": {"symbols": ["O", "O", "O", "O", "O", "O", "O", "O", "O", "O", "O", "O", "Ti", "Ti", "Ti", "Ti", "Sr", "Sr", "Sr", "Sr"], "cell": [[5.643, 0.0, 0.0], [0.0, 5.643, 0.0], [0.0, 0.0, 7.70737]], "positions": [[1.410666, 1.41084, 7.608095], [4.232166, 1.41066, 0.099275], [1.410834, 4.23234, 7.608095], [4.232334, 4.23216, 0.099275], [0.146539, 3e-05, 1.926843], [2.674961, 2.82153, 1.926843], [1.410666, 1.41084, 3.95296], [4.232166, 1.41066, 3.75441], [1.410834, 4.23234, 3.95296], [4.232334, 4.23216, 3.75441], [5.496461, -3e-05, 5.780528], [2.968039, 2.82147, 5.780528], [0.0, 0.0, 0.0], [2.8215, 2.8215, 0.0], [0.0, -0.0, 3.853685], [2.8215, 2.8215, 3.853685], [2.817383, -4.8e-05, 1.926843], [0.004117, 2.821452, 1.926843], [2.825617, 4.8e-05, 5.780528], [-0.004117, 2.821548, 5.780528]]}}], "superlattice": {"thicknesses_A": {"SrTiO₃": 21.2, "YIn₀.₂₅Lu₀.₇₅O₃": 27.1}, "atoms_held": [1, 3, 6, 8, 11, 14, 17, 20, 23, 26, 29, 31, 34, 36, 39, 42, 45, 48, 51, 53, 56, 59, 63, 66, 70, 73, 76, 79, 82, 85, 89, 92, 95, 98, 102, 105, 108, 111, 115, 118], "structure_before_relaxing_A": {"symbols": ["O", "O", "O", "O", "O", "O", "O", "O", "O", "O", "O", "O", "O", "O", "O", "O", "O", "O", "O", "O", "O", "O", "O", "O", "O", "O", "O", "O", "O", "O", "O", "O", "O", "Ti", "Ti", "Ti", "Ti", "Ti", "Ti", "Ti", "Ti", "Ti", "Ti", "Ti", "Sr", "Sr", "Sr", "Sr", "Sr", "Sr", "Sr", "Sr", "Sr", "Sr", "Sr", "O", "O", "O", "O", "O", "O", "O", "O", "O", "O", "O", "O", "O", "O", "O", "O", "O", "O", "O", "O", "O", "O", "O", "O", "O", "O", "O", "O", "O", "O", "O", "O", "O", "O", "O", "O", "O", "O", "O", "In", "In", "In", "Lu", "Lu", "Lu", "Lu", "Lu", "Lu", "Lu", "Lu", "Lu", "Lu", "Y", "Y", "Y", "Y", "Y", "Y", "Y", "Y", "Y", "Y", "Y", "Y", "Y"], "cell": [[5.643, 0.0, 0.0], [0.0, 5.643, 0.0], [0.277582, -0.163017, 48.277924]], "positions": [[1.688248, 1.247823, 48.178649], [1.410666, 1.41084, 7.608095], [1.410666, 1.41084, 15.315465], [4.232166, 1.41066, 7.806645], [4.232166, 1.41066, 15.514015], [1.688416, 4.069323, 48.178649], [1.410834, 4.23234, 7.608095], [1.410834, 4.23234, 15.315465], [4.232334, 4.23216, 7.806645], [4.232334, 4.23216, 15.514015], [0.146539, 3e-05, 1.926843], [0.146539, 3e-05, 9.634213], [0.146539, 3e-05, 17.341583], [2.674961, 2.82153, 1.926843], [2.674961, 2.82153, 9.634213], [2.674961, 2.82153, 17.341583], [1.410666, 1.41084, 3.95296], [1.410666, 1.41084, 11.66033], [1.410666, 1.41084, 19.3677], [4.232166, 1.41066, 3.75441], [4.232166, 1.41066, 11.46178], [4.232166, 1.41066, 19.16915], [1.410834, 4.23234, 3.95296], [1.410834, 4.23234, 11.66033], [1.410834, 4.23234, 19.3677], [4.232334, 4.23216, 3.75441], [4.232334, 4.23216, 11.46178], [4.232334, 4.23216, 19.16915], [5.496461, -3e-05, 5.780528], [5.496461, -3e-05, 13.487898], [2.968039, 2.82147, 5.780528], [2.968039, 2.82147, 13.487898], [2.968039, 2.82147, 21.195268], [-0.0, -0.0, -0.0], [5.643, -0.0, 7.70737], [5.643, -0.0, 15.41474], [2.8215, 2.8215, 7.70737], [2.8215, 2.8215, 15.41474], [5.643, -0.0, 3.853685], [5.643, -0.0, 11.561055], [5.643, -0.0, 19.268425], [2.8215, 2.8215, 3.853685], [2.8215, 2.8215, 11.561055], [2.8215, 2.8215, 19.268425], [2.817383, -4.8e-05, 1.926843], [2.817383, -4.8e-05, 9.634213], [2.817383, -4.8e-05, 17.341583], [5.647117, 2.821452, 1.926843], [5.647117, 2.821452, 9.634213], [5.647117, 2.821452, 17.341583], [2.825617, 4.8e-05, 5.780528], [2.825617, 4.8e-05, 13.487898], [5.638883, 2.821548, 5.780528], [5.638883, 2.821548, 13.487898], [5.638883, 2.821548, 21.195268], [1.074486, 1.722559, 22.691918], [1.159896, 1.6724, 31.025043], [1.245306, 1.622241, 39.358168], [3.963117, 1.072938, 23.926212], [4.048527, 1.022779, 32.259337], [4.133937, 0.97262, 40.592462], [3.941764, 1.085478, 0.647663], [1.722588, 4.544982, 22.630885], [1.807998, 4.494823, 30.96401], [1.893408, 4.444664, 39.297135], [4.611219, 3.895361, 23.86518], [4.696629, 3.845202, 32.198305], [4.782039, 3.795043, 40.53143], [4.589866, 3.907901, 0.586631], [0.882509, 0.384181, 25.369808], [0.967919, 0.334022, 33.702933], [1.053329, 0.283863, 42.036058], [2.056776, 3.200791, 25.360484], [2.142186, 3.150632, 33.693609], [2.227596, 3.100473, 42.026734], [1.17174, 1.677655, 28.176657], [1.25715, 1.627496, 36.509782], [1.34256, 1.577337, 44.842907], [3.976031, 1.058035, 26.761589], [4.061441, 1.007876, 35.094714], [4.146851, 0.957717, 43.427839], [1.795085, 4.509726, 28.128634], [1.880495, 4.459567, 36.461759], [1.965905, 4.409408, 44.794884], [4.599375, 3.890106, 26.713565], [4.684785, 3.839947, 35.04669], [4.770195, 3.789788, 43.379815], [4.803197, 5.233739, 21.18729], [4.888607, 5.18358, 29.520415], [4.974017, 5.133421, 37.85354], [5.059427, 5.083262, 46.186665], [3.71434, 2.36697, 29.529739], [3.79975, 2.316811, 37.862864], [3.88516, 2.266652, 46.195989], [5.664353, -0.01254, 23.278549], [5.749763, -0.062699, 31.611674], [5.835173, -0.112858, 39.944799], [2.842853, 2.80896, 23.278549], [2.928263, 2.758801, 31.611674], [3.013673, 2.708642, 39.944799], [2.8215, 2.8215, 0.0], [5.707058, -0.037619, 27.445111], [5.792468, -0.087778, 35.778236], [5.877878, -0.137937, 44.111361], [2.885558, 2.783881, 27.445111], [2.970968, 2.733722, 35.778236], [3.056378, 2.683563, 44.111361], [3.006005, 5.313347, 25.354667], [3.091415, 5.263188, 33.687792], [3.176825, 5.213029, 42.020917], [5.570223, 2.481793, 25.298973], [5.655633, 2.431634, 33.632098], [5.741043, 2.381475, 41.965223], [2.6797, 0.304573, 21.202431], [2.76511, 0.254414, 29.535556], [2.85052, 0.204255, 37.868681], [2.93593, 0.154096, 46.201806], [0.200892, 3.085968, 29.591249], [0.286302, 3.035809, 37.924374], [0.371712, 2.98565, 46.257499]]}, "structure_after_relaxing_A": {"symbols": ["O", "O", "O", "O", "O", "O", "O", "O", "O", "O", "O", "O", "O", "O", "O", "O", "O", "O", "O", "O", "O", "O", "O", "O", "O", "O", "O", "O", "O", "O", "O", "O", "O", "Ti", "Ti", "Ti", "Ti", "Ti", "Ti", "Ti", "Ti", "Ti", "Ti", "Ti", "Sr", "Sr", "Sr", "Sr", "Sr", "Sr", "Sr", "Sr", "Sr", "Sr", "Sr", "O", "O", "O", "O", "O", "O", "O", "O", "O", "O", "O", "O", "O", "O", "O", "O", "O", "O", "O", "O", "O", "O", "O", "O", "O", "O", "O", "O", "O", "O", "O", "O", "O", "O", "O", "O", "O", "O", "O", "In", "In", "In", "Lu", "Lu", "Lu", "Lu", "Lu", "Lu", "Lu", "Lu", "Lu", "Lu", "Y", "Y", "Y", "Y", "Y", "Y", "Y", "Y", "Y", "Y", "Y", "Y", "Y"], "cell": [[5.643, 0.0, 0.0], [0.0, 5.643, 0.0], [0.277582, -0.163017, 48.277924]], "positions": [[1.328313, 1.392475, 47.751436], [1.410666, 1.41084, 7.608095], [1.387414, 1.379279, 15.300672], [4.232166, 1.41066, 7.806645], [4.203216, 1.432576, 15.546269], [1.861164, 4.371071, 47.706979], [1.410834, 4.23234, 7.608095], [1.357262, 4.22013, 15.284576], [4.232334, 4.23216, 7.806645], [4.1783, 4.225176, 15.534027], [0.231331, 0.053113, 1.874783], [0.146539, 3e-05, 9.634213], [0.21381, -0.029202, 17.351473], [2.568549, 2.888399, 1.990087], [2.674961, 2.82153, 9.634213], [2.565295, 2.838804, 17.357596], [1.425523, 1.410702, 4.00187], [1.410666, 1.41084, 11.66033], [1.249889, 1.467814, 19.529711], [4.199217, 1.406624, 3.736774], [4.232166, 1.41066, 11.46178], [4.088058, 1.237562, 18.999188], [1.377592, 4.248634, 4.006155], [1.410834, 4.23234, 11.66033], [1.692987, 4.4139, 19.594385], [4.260373, 4.237404, 3.735442], [4.232334, 4.23216, 11.46178], [4.405562, 4.051628, 19.025298], [5.470954, 0.021107, 5.780808], [5.496461, -3e-05, 13.487898], [2.984139, 2.851634, 5.792607], [2.968039, 2.82147, 13.487898], [3.288425, 2.58006, 21.09967], [-0.160281, -0.015649, -0.120947], [5.643, 0.0, 7.70737], [5.740928, -0.011044, 15.423596], [2.8215, 2.8215, 7.70737], [2.907534, 2.819806, 15.434265], [5.641997, -0.14278, 3.839155], [5.643, 0.0, 11.561055], [5.534021, 0.155041, 19.314263], [2.80982, 2.676071, 3.859034], [2.8215, 2.8215, 11.561055], [2.92572, 3.001202, 19.294487], [2.768602, -0.108365, 2.048086], [2.817383, -4.8e-05, 9.634213], [2.797383, -0.002022, 17.284141], [5.67179, 2.681696, 2.030587], [5.647117, 2.821452, 9.634213], [5.691383, 2.80789, 17.269199], [2.829745, -0.053083, 5.817029], [2.825617, 4.8e-05, 13.487898], [5.632454, 2.772894, 5.814807], [5.638883, 2.821548, 13.487898], [5.726487, 3.079455, 21.187748], [1.274407, 1.615277, 22.644469], [1.159896, 1.6724, 31.025043], [1.250157, 1.623508, 39.354709], [4.123832, 1.156549, 23.888496], [4.048527, 1.022779, 32.259337], [4.152385, 0.98801, 40.582745], [3.906954, 0.918265, 0.135972], [1.934516, 4.645862, 22.662289], [1.807998, 4.494823, 30.96401], [1.889632, 4.442091, 39.288709], [4.686327, 3.931401, 23.809375], [4.696629, 3.845202, 32.198305], [4.770435, 3.815991, 40.544731], [4.734016, 3.880779, 0.136274], [0.964426, 0.421683, 25.393835], [0.967919, 0.334022, 33.702933], [1.097882, 0.302337, 42.045299], [2.070759, 3.244963, 25.34084], [2.142186, 3.150632, 33.693609], [2.216985, 3.12033, 42.022979], [1.197136, 1.686623, 28.177341], [1.25715, 1.627496, 36.509782], [1.391169, 1.547013, 44.907393], [4.029271, 1.116789, 26.699585], [4.061441, 1.007876, 35.094714], [4.220656, 0.996988, 43.384329], [1.776895, 4.497949, 28.162427], [1.880495, 4.459567, 36.461759], [1.981514, 4.388422, 44.859412], [4.583279, 3.950144, 26.662538], [4.684785, 3.839947, 35.04669], [4.766827, 3.820357, 43.383771], [5.022347, 5.562763, 21.139138], [4.886851, 5.192585, 29.509564], [4.974017, 5.133421, 37.85354], [5.16881, 5.161908, 46.222338], [3.724193, 2.37477, 29.518281], [3.79975, 2.316811, 37.862864], [3.883286, 2.299285, 46.110157], [5.819002, -0.015021, 23.315105], [5.749763, -0.062699, 31.611674], [5.84853, -0.109624, 39.9472], [2.846736, 2.830351, 23.306404], [2.928263, 2.758801, 31.611674], [3.009001, 2.713463, 39.947244], [2.880184, 2.858875, -0.132324], [5.73144, -0.01778, 27.434468], [5.792468, -0.087778, 35.778236], [5.92831, -0.135151, 44.10974], [2.8952, 2.811199, 27.426928], [2.970968, 2.733722, 35.778236], [3.045127, 2.675305, 44.089246], [3.086596, 5.357421, 25.265383], [3.091415, 5.263188, 33.687792], [3.224365, 5.218515, 42.020736], [5.5712, 2.500321, 25.294861], [5.655633, 2.431634, 33.632098], [5.725645, 2.383777, 41.968328], [2.713132, 0.351519, 21.106427], [2.765196, 0.2624, 29.540043], [2.85052, 0.204255, 37.868681], [2.927053, 0.156904, 46.290334], [0.216767, 3.098213, 29.589655], [0.286302, 3.035809, 37.924374], [0.368103, 2.974947, 46.311448]]}}, "run_times": ["r²SCAN relaxation of a strained layer in the DFT code, 4 runs (20 atoms): 23 to 138 s each on 16 vCPUs (AMD EPYC, Intel Xeon).", "r²SCAN bands and permittivity of a strained layer in the DFT code, 2 runs (20 atoms): 62 to 119 s each on 16 vCPUs (AMD EPYC).", "r²SCAN, HSE06, dielectric-dependent hybrid and spin–orbit levels of a strained layer in the DFT code, 2 runs (20 atoms): 100 to 233 s each on 16 vCPUs (AMD EPYC).", "r²SCAN relaxation of the superlattice (120 atoms): 311 s on 16 vCPUs (Intel Xeon)."]}